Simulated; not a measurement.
{"formula": "BaVSe2S", "space_group": "Amm2", "property": "core-level shift in X-ray photoemission", "of": {"line": "V 2p", "reference": "vanadium, in space group 229"}, "method": {"name": "r²SCAN without spin–orbit coupling, with a core electron lifted to the Fermi level on one atom in a supercell of 60 atoms, and the valence electrons relaxed (ΔSCF). Our own script subtracts the reference crystal's result", "program": "VASP 6.6.1", "known_error": "Our only tests on magnets were ten lines of Fe, Co, Ni, NiO, Co₃Sn₂S₂, CuBi₂O₄ and VN (to which r²SCAN gives moments), of which divalent Cu's lay 1.5 eV below the measured one, and the others from 0.7 below to 0.4 above, while in ionic oxides without moments most lines were about 1 eV too high."}, "notes": ["A positive shift is a higher binding energy than the reference's. The initial-state part is from the level's depth in the ground state, and the screening part is positive where the hole is screened less well than in the reference. Satellites, vibrations and surfaces are left out.", "The level's depth is from the crystal's own cell, and the screening part from two runs of the supercell with the same settings, with the hole and without. There the hole's atom is a species of its own, and the others may have softer PAW files.", "The reference was calculated at its measured structure.", "The remaining notes are on the crystal's structure and ground state.", "Without a U, r²SCAN can turn an insulating sulfide or selenide with moments into a metal, as r²SCAN did GaV₄S₈ in our tests, though most such metals had no gap in HSE06 either.", "r²SCAN can give a metal moments that are too large, or that the real one lacks, and can choose the wrong order."], "values": {"binding_energy_from_the_fermi_level_eV": 512.15, "binding_energy_shift_eV": 0.05, "initial_state_part_eV": 0.72, "screening_part_eV": -0.67, "counted_from": "the Fermi level", "reference_counted_from": "the Fermi level"}, "structure": {"cell": {"a": 5.948, "b": 6.874, "c": 11.991}, "sites": [["Ba", "2a", 0, 0, 0], ["Ba", "2b", 0.5, 0, 0.3332], ["V", "4c", 0.2549, 0, 0.6618], ["Se", "2a", 0, 0, 0.4971], ["Se", "2b", 0.5, 0, 0.8396], ["Se", "4d", 0, 0.2478, 0.2485], ["S", "4e", 0.5, 0.2385, 0.5915]], "relaxed_in": "r²SCAN", "starting_structure": "a calculated one from the Alexandria database"}, "ground_state": {"method": "r²SCAN", "program": "our DFT code", "energy_above_hull_meV_per_atom": 45, "magnetic_order": "ferromagnetic"}, "notes_on_the_results": {"notes": ["The spins were started in the crystal's ferromagnetic order. The reference, vanadium, is calculated with no moments allowed, so any shift includes what the moments themselves do. The calculated moment on V, if it is real, would split the line into a multiplet. That is left out, since the level is averaged over both spins, so a spectrum's tallest peak may lie elsewhere. The hole changes its atom's valence moment from 1.3 to 2.7 μB. A real line then has satellites, and this is the energy of its best screened part."]}, "run_times": {"this_property": ["VASP, r²SCAN ground state with its core levels, 2 runs: 14 s (1 atom, 25×25×25 k-mesh) and 4.3 min (10 atoms, 360 k-points, spin-polarised) on 16 vCPUs (AMD EPYC).", "VASP, r²SCAN ΔSCF core-level binding energy from a ground state and a core-hole run, 2 runs: 2.9 min (27 atoms, 4×4×4 k-mesh) and 53 min (60 atoms, 16 k-points, spin-polarised) on 16 vCPUs (AMD EPYC).", "Together these used 16 vCPU-hours.", "Its runs, timed or not, include those on its reference."]}}